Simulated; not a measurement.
{"formula": "VF3", "space_group": "C2/c", "property": "refractive index and optical absorption", "method": {"name": "r²SCAN+U by independent particles, moved to HSE06's gap, without excitons, local fields, phonons or spin–orbit coupling", "program": "dft", "known_error": "We have no test on magnets, and in our tests on 54 other crystals with direct gaps over 1.2 eV, it missed the refractive index measured below the gap by 3% on average."}, "notes": ["The onsets share the error of HSE06's gap. In our tests on 44 magnetic insulators of 3d metals, HSE06 missed the measured gap, mostly an edge of absorption, by 0.7 eV on average, and was usually too wide.", "The remaining notes are on the crystal's structure and ground state.", "The crystal's structure is within 0.1 Å of space group R-3c.", "In our tests on five chlorides and bromides, the gap in r²SCAN with a U was up to 1.5 eV too narrow. We have tested no fluoride, whose gap may be several eV too narrow.", "r²SCAN+U can choose the wrong magnetic order, or give one to a crystal that really has none."], "caution": "Some of these results are doubtful; see the notes after them.", "structure": {"cell": {"a": 8.758, "b": 5.115, "c": 5.327, "beta": 122.7}, "sites": [["V", "4c", 0.25, 0.25, 0], ["F", "4e", 0, 0.636, 0.25], ["F", "8f", 0.1936, 0.0658, 0.2527]], "relaxed_in": "r²SCAN+U (U = 1 eV on V)", "starting_structure": "a calculated one from the Materials Project"}, "values": {"refractive_index_at_long_wavelengths": 1.63, "electronic_permittivity": 2.66, "refractive_index_at_589_nm": 1.69, "refractive_index_at_589_nm_by_polarisation": {"nearly perpendicular to the bc plane": 1.66, "along b": 1.68, "at 7° from c": 1.72}, "birefringence_at_long_wavelengths": 0.038, "birefringence_at_589_nm": 0.052, "abbe_number": 10, "onset_of_direct_absorption_at_1_per_μm_eV": 3.02, "onset_above_band_gap_eV": 0.13, "onset_of_direct_absorption_at_10_per_μm_eV": 3.14, "direct_absorption_at_589_nm_per_μm": 0, "efficiency_of_an_ideal_solar_cell_0.5_μm_thick_by_direct_absorption_percent": 4.4}, "measured": ["Measured on VF3 (R-3c): refractive index 1.544 (at 589 nm, along c).", "Measured on VF3 (R-3c): refractive index 1.536 (at 589 nm, in the basal plane)."], "ground_state": {"method": "r²SCAN+U", "program": "dft", "energy_above_hull_meV_per_atom": 0, "magnetic_order": "ferromagnetic"}, "notes_on_the_results": {"notes": ["Every transition is moved up by 1.62 eV, which makes the least direct gap 2.90 eV, as in HSE06. That is also its band gap.", "The transition across r²SCAN+U's least direct gap, at Γ, is forbidden or nearly so: its Kane energy 2|p|²/m is under 0.01 eV. No transition at that point up to 3.0 eV higher has a mean Kane energy of 1 eV.", "Some polarisation reaches 1 per μm at 3.01 eV, and at 3.16 eV all of them do, a spread of 0.16 eV. The first polarisation lies along b and the last nearly perpendicular to the bc plane, 90° apart.", "Up to 10 eV, the mean ε₂, smoothed by 0.1 eV, has peaks of 1.8 at 3.5 eV, 0.45 at 5.3 eV, 1.5 at 7.2 eV and 1.7 at 8.6 eV.", "Sunlight (AM1.5G) offers 2.5 mA/cm² above the band gap of 2.90 eV, of which a film 500 nm thick on a mirror, with no reflection at its front, absorbs 1.9. With only the radiative loss of a perfect absorber with that gap, a film's efficiency would be 4.4%. That is as uncertain as the absorption near the edge.", "The shift exceeds the gap that it corrects, so the strength of the absorption near the edge is uncertain. Where that absorption is strong, the index is uncertain too, even at long wavelengths. In a magnet one shift for all transitions is crude, and those within an ion's own shell, which colour many such crystals, are missing."]}, "run_times": {"this_property": ["HSE06 single point with band energies (8 atoms, 4×4×4 k-mesh, bands at 2 k-points, spin-polarised): 30 s on 16 vCPUs (AMD EPYC).", "r²SCAN+U single point with independent-particle optics (8 atoms, 384 k-points, 192-point k-mesh for the optics, 70 bands, k·p interpolation between the k-points, spin-polarised): 28 s on 16 vCPUs (AMD EPYC).", "r²SCAN+U single point with independent-particle optics (8 atoms, 384 k-points, 1 k-point for the optics, 21 empty bands, spin-polarised): 23 s on 16 vCPUs (AMD EPYC).", "Together these used 22 vCPU-minutes."]}}